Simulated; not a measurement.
{"material": "CoAl on diamond(110)", "family": "contacts to diamond", "design": {"semiconductor": "diamond", "face": "(110)", "contact": "CoAl", "termination": null}, "name": "CoAl on diamond(110)", "semiconductor": "diamond", "semiconductor_face": "(110)", "contact": "CoAl", "contact_structure": "CsCl type", "contact_space_group": "Pm-3m", "spin": "none, so any magnetic order is left out", "terminating_element": null, "segregated_element": null, "method": "Periodic cells of alternating semiconductor and contact, each with two interfaces and its own orientation of the contact, which takes the strain. The learned potential PET-MAD chose each cell's endings and arrangement. Our DFT code then relaxed all but the semiconductor's middle in r²SCAN (PAW, 480 eV). A barrier joins r²SCAN's Fermi level to the bulk's HSE06 band edges through the electrostatic potential in that middle, with spin–orbit coupling in the valence edge. It and the interface energy are means of the cell's two interfaces. The interface energy is against the bulk semiconductor and the strained contact, whose strain energy is the learned potential's, at the chemical potentials given, and against the pure element for any added atoms. A relaxation has settled once its forces are under 0.12 eV/Å and the next step promises under 0.03 eV, or once they are under 0.35 eV/Å and two steps have gained under 0.03 eV.", "check_against_measurements": {"summary": "This method failed its comparison with measurements on such contacts. Against published hole barriers of 38 contacts on bare or terminated diamond, it was 0.62 eV off (root mean square), and 0.31 eV too high on average. The difference between two contacts or terminations was 0.66 eV off, which ties with the 0.67 eV of predicting none. Compounds and interface energies are unchecked. That comparison came before terminated faces were made to keep their order, and a rerun of most of those cases was no better. The calculated gap is 5.30 eV, against a measured 5.47 (as quoted by Baumann and Nemanich, Journal of Applied Physics 83, 2072, 1998). So these values are this method's, and aren't known to be a real contact's.", "properties": {}}, "notes": ["with one cell, the barrier is that of the arrangement found, and another search could give a different one", "every interface is clean and at 0 K; the search lets the outer 3 to 4 Å of each crystal mix, which for a reactive metal can take up most or all of the contact, as that may be only 11 Å thick", "the search is short and can miss the lowest arrangement, and the barriers have no image lowering or band bending", "the k-mesh is shifted to leave out the zone's centre, so states at a band's very edge aren't sampled; a negative barrier means that the Fermi level lies in the band, and its size is rough", "VASP supplied the band edges' small steps from the k-mesh to the true extrema, and the spin–orbit shift"], "electron_barrier_eV": 3.94, "hole_barrier_eV": 1.36, "hse06_band_gap_eV": 5.3, "interface_energy_J_per_m2": 3.89, "values_are": "means over the cells", "cells_without_a_result": 0, "barrier_standard_error_eV": 0.14, "barrier_standard_error_is": "from the 0.14 eV by which such a contact's cells usually scatter", "chemical_potentials_against_the_elements_eV": {"C": 0.0, "Co": -0.54, "Al": -0.54}, "cells": [{"contact_face": "(110)", "contact_strains_percent": [2.9, 2.9], "area_angstrom2": 35.9, "formula": "C96Al21Co21", "electron_barrier_eV": 3.94, "hole_barrier_eV": 1.36, "interface_energy_J_per_m2": 3.89, "k_mesh": [6, 4, 1], "largest_force_eV_per_angstrom": 0.307, "relaxation_settled": true, "thickest_mixed_layer_angstrom": 0.0, "contact_atoms": 42, "contact_atoms_over_3.6_angstrom_from_the_semiconductors": 30, "structure_from_the_learned_potential": {"lattice_angstrom": [[5.035, 0.0, 0.0], [0.0, 7.121, 0.0], [0.412, -0.587, 28.999]], "species": ["Al", "Al", "Al", "Co", "Co", "Co", "Al", "Al", "Al", "Co", "Co", "Co", "C", "C", "C", "C", "C", "C", "C", "C", "C", "C", "C", "C", "C", "C", "C", "C", "C", "C", "C", "C", "C", "C", "C", "C", "C", "C", "C", "C", "C", "C", "C", "C", "C", "C", "C", "C", "C", "C", "C", "C", "C", "C", "C", "C", "C", "C", "C", "C", "C", "C", "C", "C", "C", "C", "C", "C", "C", "C", "C", "C", "C", "C", "C", "C", "C", "C", "C", "C", "C", "C", "C", "C", "C", "C", "C", "C", "C", "C", "C", "C", "C", "C", "C", "C", "C", "C", "C", "C", "C", "C", "C", "C", "C", "C", "C", "C", "Co", "Co", "Co", "Al", "Al", "Al", "Co", "Co", "Co", "Al", "Al", "Al", "Al", "Al", "Al", "Co", "Co", "Co", "Al", "Al", "Al", "Co", "Co", "Co", "Al", "Al", "Al", "Co", "Co", "Co"], "cartesian_positions_angstrom": [[0.643, 0.437, -10.569], [2.324, 5.163, -10.562], [3.998, 2.832, -10.56], [3.162, 0.439, -10.548], [4.842, 5.191, -10.537], [1.484, 2.805, -10.536], [3.98, 6.416, -8.683], [2.342, 1.579, -8.681], [0.643, 3.998, -8.603], [1.464, 6.268, -8.579], [4.859, 1.725, -8.572], [3.16, 4.0, -8.555], [2.556, 2.713, -6.928], [3.748, 5.289, -6.926], [1.252, 1.839, -6.886], [0.018, 6.164, -6.88], [3.81, 1.832, -6.879], [2.498, 6.171, -6.877], [1.251, 5.36, -6.856], [0.022, 2.645, -6.853], [5.041, 0.011, -5.686], [1.277, 0.878, -5.69], [3.783, 0.876, -5.684], [2.528, 0.008, -5.688], [0.006, 3.579, -5.661], [1.268, 4.43, -5.664], [2.527, 3.567, -5.66], [3.779, 4.443, -5.652], [0.007, 6.23, -4.404], [1.26, 1.778, -4.407], [3.773, 1.779, -4.404], [5.035, 2.66, -4.398], [2.518, 6.23, -4.407], [1.261, 5.343, -4.4], [2.515, 2.67, -4.403], [3.784, 5.347, -4.4], [0.0, 0.0, -3.147], [3.777, 4.451, -3.147], [0.0, 3.561, -3.147], [3.777, 0.89, -3.147], [2.518, 0.0, -3.147], [1.259, 4.451, -3.147], [2.518, 3.561, -3.147], [1.259, 0.89, -3.147], [1.259, 1.78, -1.888], [0.0, 6.231, -1.888], [1.259, 5.341, -1.888], [0.0, 2.67, -1.888], [3.777, 1.78, -1.888], [2.518, 6.231, -1.888], [3.777, 5.341, -1.888], [2.518, 2.67, -1.888], [2.518, 3.561, -0.629], [1.259, 0.89, -0.629], [2.518, 0.0, -0.629], [1.259, 4.451, -0.629], [0.0, 3.561, -0.629], [3.777, 0.89, -0.629], [0.0, 0.0, -0.629], [3.777, 4.451, -0.629], [3.777, 5.341, 0.629], [2.518, 2.67, 0.629], [3.777, 1.78, 0.629], [2.518, 6.231, 0.629], [1.259, 5.341, 0.629], [0.0, 2.67, 0.629], [1.259, 1.78, 0.629], [0.0, 6.231, 0.629], [0.0, 0.0, 1.888], [3.777, 4.451, 1.888], [0.0, 3.561, 1.888], [3.777, 0.89, 1.888], [2.518, 0.0, 1.888], [1.259, 4.451, 1.888], [2.518, 3.561, 1.888], [1.259, 0.89, 1.888], [1.259, 1.78, 3.147], [0.0, 6.231, 3.147], [1.259, 5.341, 3.147], [0.0, 2.67, 3.147], [3.777, 1.78, 3.147], [2.518, 6.231, 3.147], [3.777, 5.341, 3.147], [2.518, 2.67, 3.147], [2.517, 0.006, 4.401], [-0.001, 0.005, 4.398], [1.256, 4.444, 4.399], [3.775, 4.442, 4.396], [1.256, 0.894, 4.403], [3.776, 0.895, 4.405], [2.516, 3.559, 4.405], [-0.004, 3.56, 4.405], [2.515, 6.22, 5.649], [1.262, 5.355, 5.646], [0.001, 6.208, 5.655], [3.774, 5.364, 5.655], [1.256, 1.796, 5.68], [3.77, 1.799, 5.687], [5.039, 2.666, 5.691], [2.517, 2.662, 5.686], [5.013, 0.026, 6.844], [3.792, 4.431, 6.847], [3.783, 0.831, 6.875], [5.024, 3.629, 6.883], [1.23, 0.834, 6.871], [2.543, 3.622, 6.875], [2.483, 7.077, 6.916], [1.291, 4.504, 6.917], [1.894, 5.788, 8.547], [3.591, 3.514, 8.568], [0.202, 0.929, 8.572], [4.413, 5.785, 8.597], [1.075, 3.367, 8.676], [2.714, 1.083, 8.678], [0.216, 4.592, 10.531], [3.578, 6.978, 10.532], [1.897, 2.227, 10.543], [2.731, 4.622, 10.555], [1.06, 6.951, 10.555], [4.414, 2.225, 10.562], [1.053, 3.416, 12.526], [2.737, 1.035, 12.526], [4.413, 5.786, 12.521], [3.572, 3.413, 12.527], [0.221, 1.038, 12.528], [1.897, 5.786, 12.527], [4.413, 2.225, 14.496], [1.055, 6.972, 14.498], [2.734, 4.598, 14.497], [1.896, 2.226, 14.496], [3.575, 6.971, 14.499], [0.218, 4.599, 14.497], [2.731, 1.041, 16.467], [4.415, 5.782, 16.468], [1.056, 3.411, 16.473], [0.215, 1.038, 16.466], [1.898, 5.784, 16.467], [3.575, 3.411, 16.468]]}, "structure_relaxed_in_r2scan": {"lattice_angstrom": [[5.035, 0.0, 0.0], [0.0, 7.121, 0.0], [0.423, -0.588, 29.001]], "species": ["Al", "Al", "Al", "Co", "Co", "Co", "Al", "Al", "Al", "Co", "Co", "Co", "C", "C", "C", "C", "C", "C", "C", "C", "C", "C", "C", "C", "C", "C", "C", "C", "C", "C", "C", "C", "C", "C", "C", "C", "C", "C", "C", "C", "C", "C", "C", "C", "C", "C", "C", "C", "C", "C", "C", "C", "C", "C", "C", "C", "C", "C", "C", "C", "C", "C", "C", "C", "C", "C", "C", "C", "C", "C", "C", "C", "C", "C", "C", "C", "C", "C", "C", "C", "C", "C", "C", "C", "C", "C", "C", "C", "C", "C", "C", "C", "C", "C", "C", "C", "C", "C", "C", "C", "C", "C", "C", "C", "C", "C", "C", "C", "Co", "Co", "Co", "Al", "Al", "Al", "Co", "Co", "Co", "Al", "Al", "Al", "Al", "Al", "Al", "Co", "Co", "Co", "Al", "Al", "Al", "Co", "Co", "Co", "Al", "Al", "Al", "Co", "Co", "Co"], "cartesian_positions_angstrom": [[0.629, 0.443, -10.559], [2.329, 5.162, -10.582], [3.965, 2.846, -10.583], [3.147, 0.444, -10.572], [4.834, 5.198, -10.556], [1.459, 2.81, -10.557], [4.011, 6.444, -8.677], [2.282, 1.564, -8.679], [0.629, 4.004, -8.61], [1.541, 6.213, -8.601], [4.753, 1.797, -8.601], [3.147, 4.002, -8.527], [2.554, 2.712, -6.888], [3.739, 5.291, -6.886], [1.272, 1.828, -6.883], [-0.014, 6.175, -6.882], [3.8, 1.84, -6.864], [2.494, 6.165, -6.864], [1.233, 5.362, -6.858], [0.026, 2.64, -6.856], [5.028, -0.0, -5.689], [1.266, 0.878, -5.694], [3.78, 0.871, -5.691], [2.516, 0.007, -5.687], [0.003, 3.573, -5.653], [1.256, 4.426, -5.657], [2.515, 3.57, -5.642], [3.777, 4.426, -5.643], [-0.001, 6.23, -4.405], [1.26, 1.771, -4.413], [3.77, 1.77, -4.412], [5.032, 2.652, -4.401], [2.522, 6.231, -4.406], [1.26, 5.349, -4.408], [2.516, 2.664, -4.401], [3.778, 5.339, -4.407], [0.0, 0.0, -3.147], [3.777, 4.451, -3.147], [0.0, 3.561, -3.147], [3.777, 0.89, -3.147], [2.518, 0.0, -3.147], [1.259, 4.451, -3.147], [2.518, 3.561, -3.147], [1.259, 0.89, -3.147], [1.259, 1.78, -1.888], [0.0, 6.231, -1.888], [1.259, 5.341, -1.888], [0.0, 2.67, -1.888], [3.777, 1.78, -1.888], [2.518, 6.231, -1.888], [3.777, 5.341, -1.888], [2.518, 2.67, -1.888], [2.518, 3.561, -0.629], [1.259, 0.89, -0.629], [2.518, 0.0, -0.629], [1.259, 4.451, -0.629], [0.0, 3.561, -0.629], [3.777, 0.89, -0.629], [0.0, 0.0, -0.629], [3.777, 4.451, -0.629], [3.777, 5.341, 0.629], [2.518, 2.67, 0.629], [3.777, 1.78, 0.629], [2.518, 6.231, 0.629], [1.259, 5.341, 0.629], [0.0, 2.67, 0.629], [1.259, 1.78, 0.629], [0.0, 6.231, 0.629], [0.0, 0.0, 1.888], [3.777, 4.451, 1.888], [0.0, 3.561, 1.888], [3.777, 0.89, 1.888], [2.518, 0.0, 1.888], [1.259, 4.451, 1.888], [2.518, 3.561, 1.888], [1.259, 0.89, 1.888], [1.259, 1.78, 3.147], [0.0, 6.231, 3.147], [1.259, 5.341, 3.147], [0.0, 2.67, 3.147], [3.777, 1.78, 3.147], [2.518, 6.231, 3.147], [3.777, 5.341, 3.147], [2.518, 2.67, 3.147], [2.519, 0.003, 4.404], [-0.001, 0.013, 4.405], [1.256, 4.443, 4.4], [3.775, 4.443, 4.407], [1.261, 0.894, 4.41], [3.774, 0.896, 4.412], [2.517, 3.559, 4.405], [-0.002, 3.557, 4.409], [2.514, 6.213, 5.643], [1.256, 5.351, 5.639], [-0.0, 6.212, 5.657], [3.779, 5.365, 5.657], [1.252, 1.798, 5.687], [3.76, 1.793, 5.692], [5.036, 2.667, 5.692], [2.512, 2.666, 5.688], [5.002, 0.027, 6.858], [3.796, 4.428, 6.856], [3.756, 0.843, 6.881], [5.041, 3.615, 6.883], [1.228, 0.828, 6.861], [2.534, 3.628, 6.865], [2.475, 7.077, 6.885], [1.289, 4.499, 6.888], [1.886, 5.791, 8.527], [3.492, 3.585, 8.6], [0.286, 0.873, 8.601], [4.405, 5.79, 8.611], [1.022, 3.349, 8.678], [2.754, 1.111, 8.677], [0.201, 4.596, 10.556], [3.576, 6.984, 10.556], [1.889, 2.229, 10.572], [2.706, 4.632, 10.583], [1.072, 6.948, 10.584], [4.407, 2.23, 10.559], [1.045, 3.418, 12.534], [2.735, 1.041, 12.536], [4.407, 5.79, 12.533], [3.564, 3.417, 12.531], [0.216, 1.042, 12.533], [1.889, 5.791, 12.545], [4.409, 2.228, 14.496], [1.05, 6.979, 14.505], [2.73, 4.603, 14.501], [1.89, 2.231, 14.498], [3.569, 6.975, 14.503], [0.212, 4.603, 14.5], [2.724, 1.044, 16.465], [4.414, 5.788, 16.467], [1.052, 3.417, 16.468], [0.208, 1.044, 16.468], [1.895, 5.79, 16.47], [3.57, 3.416, 16.456]]}}], "run_times": ["structure search with the learned potential PET-MAD, 2 runs (138 to 174 atoms): 855 to 954 s each on 16 vCPUs (AMD EPYC).", "r²SCAN relaxation in our DFT code (138 atoms): 198 s on 16 vCPUs (Intel Xeon).", "r²SCAN single point in our DFT code (138 atoms): 601 s on 16 vCPUs (Intel Xeon)."]}